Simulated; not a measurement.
{"material": "amorphous Zr₇₂Ta₂₈ oxide", "nominal_atomic_percent": {"O": 68.15, "Ta": 8.92, "Zr": 22.93}, "how_its_cells_were_made": "The learned potential PET-MAD-S 1.6 cooled 6 melts of about 100 atoms (starting temperature 4000 to 4500 K) at 87 to 98 K/ps, with its pressure corrected to DFT's, to 45% of their starting temperature, and then to 300 K in a few ps. VASP, in r²SCAN+rVV10 without spin, then relaxed each glass's atoms and volume at 0 K. Springs kept the hot anions from pairing. So fast a quench leaves more disorder than a real glass has, and the composition may really crystallise or unmix.", "cell": "Number 2 of 6. One cell's values scatter about the glass's.", "atoms_in_the_cell": {"O": 71, "Ta": 10, "Zr": 23}, "structure": {"method": "A learned potential's quench, last relaxed in r²SCAN+rVV10 by our DFT code.", "cubic_cell_side_angstrom": 10.98, "positions_angstrom": {"O": [[6.94, 7.76, 9.23], [8.36, 8.06, 0.38], [6.72, 6.3, 6.9], [3.86, 8.8, 2.29], [3.21, 3.94, 3.3], [9.17, 3.15, 2.92], [10.49, 3.26, 4.96], [0.52, 7.32, 0.58], [10.16, 4.35, 0.55], [2.88, 2.66, 8.81], [3.97, 1.49, 3.67], [4.87, 3.49, 10.38], [4.62, 7.99, 6.69], [8.57, 8.15, 7.38], [6.66, 7.85, 4.76], [6.14, 3.17, 6.3], [3.81, 2.26, 6.21], [5.36, 1.4, 8.83], [8.7, 6.05, 2.72], [1.93, 10.66, 7.13], [2.73, 3.37, 0.7], [4.17, 10.41, 6.19], [5.51, 5.13, 3.87], [3.62, 0.95, 1.25], [0.13, 10.59, 2.66], [10.93, 8.52, 8.39], [7.77, 5.68, 0.04], [9.17, 0.94, 1.42], [1.44, 1.35, 10.48], [9.91, 6.68, 9.74], [3.6, 5.33, 8.56], [6.93, 9.91, 6.56], [0.3, 0.21, 5.11], [6.47, 2.37, 3.79], [2.56, 8.02, 8.12], [8.15, 9.38, 2.63], [5.36, 9.56, 8.49], [6.49, 4.27, 8.58], [1.56, 1.99, 3.98], [6.6, 0.65, 1.48], [1.23, 2.25, 6.69], [5.98, 9.27, 0.6], [3.17, 10.87, 9.28], [9.91, 9.87, 10.84], [10.12, 5.75, 5.64], [1.5, 5.15, 10.23], [9.28, 3.8, 7.36], [1.38, 7.79, 3.0], [1.16, 8.03, 5.75], [6.81, 3.44, 1.36], [9.68, 8.82, 5.0], [7.86, 1.34, 7.43], [7.9, 4.92, 4.76], [0.15, 3.11, 8.9], [5.72, 10.12, 3.81], [8.06, 2.81, 10.13], [0.72, 2.07, 1.75], [1.76, 9.73, 0.65], [1.77, 5.05, 5.5], [10.39, 0.61, 8.79], [5.4, 5.94, 10.69], [3.41, 7.04, 4.68], [2.92, 7.36, 10.54], [2.63, 10.03, 4.29], [6.29, 7.0, 2.04], [0.87, 5.99, 7.67], [0.27, 5.32, 2.97], [4.24, 4.8, 6.21], [7.71, 10.48, 9.54], [2.98, 6.08, 1.69], [8.58, 0.7, 4.04]], "Ta": [[6.88, 6.29, 3.68], [6.52, 7.42, 0.21], [9.76, 4.75, 3.97], [3.48, 9.64, 7.84], [2.67, 2.32, 2.47], [6.62, 0.15, 8.18], [2.3, 8.03, 1.29], [6.54, 8.07, 7.37], [6.75, 4.14, 10.52], [7.61, 2.1, 2.41]], "Zr": [[9.14, 8.52, 9.36], [3.48, 5.23, 10.75], [4.94, 10.49, 2.03], [10.52, 1.43, 3.63], [7.92, 9.84, 4.5], [9.2, 2.18, 8.65], [2.51, 0.87, 5.44], [4.31, 8.9, 4.72], [0.34, 4.08, 6.73], [4.84, 3.25, 4.68], [1.08, 7.07, 9.45], [2.97, 6.31, 6.72], [0.28, 0.09, 0.71], [1.28, 1.16, 8.39], [7.49, 4.48, 6.75], [8.08, 10.22, 0.87], [10.45, 7.55, 6.56], [9.75, 6.22, 0.83], [0.65, 9.37, 4.27], [2.2, 5.83, 3.58], [3.74, 1.65, 10.27], [0.75, 3.41, 10.85], [4.54, 3.58, 7.81]]}}, "density": {"method": "The volume that VASP's r²SCAN+rVV10 gave after the learned potential's quench.", "known_error": "It was 4% from the measured density (root mean square) in 45 oxide glasses and dense films.", "g_per_cm3": 6.33}, "thermal_conductivity": {"method": "Calculated by the harmonic theory of Allen and Feldman, in r²SCAN+rVV10 without spin, by our plane-wave PAW DFT code. That relaxed the cell's atoms again at its volume, to 0.003 eV/Å, and found its force constants by perturbation theory, at 500 eV and Γ. They were interpolated to 4×4×4 wavevectors, with the long-ranged forces of the Born charges. A mode's diffusivity sums its couplings to the others by the heat flux, and we gave that sum's delta function a Gaussian's standard deviation of 1.1 meV, which is four spacings of the lower half of the modes. The modes have Bose–Einstein statistics, and the structure is frozen at every temperature. Anharmonicity, the long free paths of sound waves, any electrons' heat and a film's interfaces are left out.", "known_error": "It usually reads low, and it failed its check on films. For about 55 bulk oxide glasses at room temperature, it gave a median 0.8 of the measured value, and 0.65 to 1.1 for eight in ten. About a quarter of those were measured as diffusivities, which we multiplied by our own heat capacities. For 19 oxide and nitride films the median was 0.8 too, but that range was 0.5 to 1.6, and it predicted the changes between one laboratory's films no better than assuming none. In–Zn and In–Ga–Zn oxides read 0.45 to 0.75, and no oxide of Hf or Zr could be checked. Other temperatures are nearly unchecked, and the cold values can be much lower still, as Si₃N₄'s was at 100 K.", "at_300_k_w_per_m_k": 0.92, "along_x_y_and_z_at_300_k_w_per_m_k": [0.909, 0.861, 0.989], "by_temperature_w_per_m_k": {"100 K": 0.451, "150 K": 0.633, "200 K": 0.763, "250 K": 0.855, "300 K": 0.92, "400 K": 1.0, "500 K": 1.05, "600 K": 1.07}}, "dielectric_response": {"method": "Perturbation theory in r²SCAN+rVV10 by our DFT code, on a shifted 2×2×2 mesh, with the ions' part from the harmonic modes at Γ. One soft mode can dominate that part in a cell.", "known_error": "These weren't themselves checked against measurements. In 356 oxide cells both constants were a median 2% above those of a method in VASP, whose static constant erred by about 25% against measured oxides. That one was 1.6 to 1.8 times too high for five of nine films with much La or Zr, and only 0.4 to 0.6 of the four highest measured constants, those of Nb₂O₅, SrTa₂O₆, LaLuO₃ and a bismuth borate.", "electronic_dielectric_constant": 4.63, "static_dielectric_constant": 21.0, "mean_born_charges_e": {"O": -2.55, "Ta": 6.09, "Zr": 5.22}}, "run_times": ["r²SCAN+rVV10 relaxation, perturbation theory with a field and Allen–Feldman sums in our DFT code (104 atoms): 473 s on 16 vCPUs (AMD EPYC)."]}